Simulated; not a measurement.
{"formula": "K3LiTh2O6", "space_group": "C2/m", "property": "orbital make-up of the electronic states", "method": {"name": "r²SCAN, with Löwdin's projections of the states", "program": "our DFT code", "known_error": "In our tests on 61 crystals, our DFT code and VASP agreed within 0.05 eV on a centre and 1 point on a share nine times in ten, but another choice of orbitals often changes a share by 10 to 60% of itself, and typically moves a centre by 0.1 eV, or by 0.3 for an early metal's d and 0.7 for a metal's p."}, "notes": ["Our DFT code projects the states on free atoms' orbitals, made orthogonal by Löwdin's method, and our own script averages over energy, so counts and shares are approximate.", "A shell's centre is the mean energy of the middle 80% of its filled states, over all its element's atoms, and its marks are the means around their 10% and 90% points. Its count includes its share of the bonds, so a formally empty shell has one too.", "What a shell has below the lowest energy that is counted, as in the 2s bands of N, O and F, is left out, so its count can be short.", "Energies are from the valence-band top, and states are counted down to −12 eV, or −17 for K 3p. A shell may have gaps between its marks, so its centre is a mean and needn't be a level. Weight in a distant band can pull a mark far out, and the centre too.", "The shares of the highest filled and the lowest empty state are means over any states that are degenerate with them. Those within 0.3 eV can differ, since a flatter band nearby can outweigh that state.", "In reality the 5f states of Th are much changed by spin–orbit coupling and by correlation, which are left out, so their figures are only a rough guide.", "The d shell of Th is wide enough to take in part of the neighbours' states, so its weight in the filled states can be too high.", "The f shell of Th is empty in the free atom, so its count is mixed in from other states, and its weight in the filled states depends much on the projection.", "These states are calculated without spin–orbit coupling, which would split Th 5f and Th 6d.", "The remaining notes are on the crystal's structure and ground state.", "The gap in r²SCAN is typically 20 to 30% too narrow, by our tests.", "With spin–orbit coupling a gap in r²SCAN is usually too narrow, so it needn't be nearer the real one than the gap without."], "caution": "Some of these results are doubtful; see the notes after them.", "values": {"filled_shells": {"K 3p": {"electrons_per_atom": 6.0, "centre_eV": -12.26, "lower_mark_eV": -12.7, "upper_mark_eV": -12.1}, "Th 6d": {"electrons_per_atom": 1.5, "centre_eV": -1.88, "lower_mark_eV": -2.5, "upper_mark_eV": -0.7}, "Th 5f": {"electrons_per_atom": 0.7, "centre_eV": -0.83, "lower_mark_eV": -1.8, "upper_mark_eV": -0.2}, "O 2p": {"electrons_per_atom": 4.9, "centre_eV": -1.13, "lower_mark_eV": -2.2, "upper_mark_eV": -0.2}}, "shares_within_0.3_eV_of_the_valence_band_top_percent": {"O 2p": 85, "Th 5f": 4, "Th 6d": 2, "the rest": 9}, "shares_within_0.3_eV_of_the_conduction_band_bottom_percent": {"O 2p": 4, "Th 6d": 2, "Th 5f": 2, "the rest": 92}, "shares_of_the_highest_filled_state_percent": {"O 2p": 85, "Th 5f": 6, "the rest": 9}, "shares_of_the_lowest_empty_state_percent": {"O 2p": 3, "Th 6d": 1, "the rest": 96}}, "structure": {"cell": {"a": 6.215, "b": 10.812, "c": 6.518, "beta": 108}, "sites": [["K", "2a", 0, 0, 0], ["K", "4g", 0, 0.3465, 0], ["Li", "2d", 0, 0.5, 0.5], ["Th", "4h", 0, 0.1671, 0.5], ["O", "4i", 0.2082, 0, 0.69], ["O", "8j", 0.245, 0.3192, 0.697]], "relaxed_in": "r²SCAN", "starting_structure": "a calculated one from the Alexandria database"}, "ground_state": {"method": "r²SCAN", "program": "our DFT code", "energy_above_hull_meV_per_atom": 80, "magnetic_order": "none"}, "notes_on_the_results": {"notes": ["The highest energy at which K 3p holds most of the states is −12.03 eV, and the next band begins 9.35 eV above that.", "The rest of the states lies in shells that aren't named, such as most elements' outer s, or in no orbital, as between the atoms. At the conduction-band bottom it is so large that the named shells are a poor description. Most metals' empty p shells aren't projected on, so their neighbours' counts and shares take in part of that weight."]}, "run_times": {"this_property": ["Our DFT code, r²SCAN single point with density of states (12 atoms, 100 k-points, 1,089-point k-mesh for the density of states): 15 s on 16 vCPUs (AMD EPYC)."]}}